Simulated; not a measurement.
{"material": "P6/mmm YCo₅(0001) on Cmce Ga(001)", "family": "joints between two conductors", "design": {"substrate": "Ga", "film": "YCo5", "fit": 1}, "method": "One abrupt interface between two stoichiometric slabs in vacuum, at 0 K, with the film strained to the substrate. Indices are on the axes of each space group's standard setting. Each crystal was relaxed beforehand in r²SCAN+rVV10 in VASP. The learned potential PET-MAD ranked its faces and endings, and with D3 chose the arrangement, and but for magnetic metals and some other magnets set the film's thinning and inner displacements and each slab's far face, which DFT holds as they are. r²SCAN+rVV10 in our DFT code (PAW, 480 eV, dipole correction) relaxed up to 6 Å on each side of the interface, and the same atoms of each slab alone, for up to three pairs of endings. The values are those of the pair with the highest work of separation less the cost of its two cuts, which is the potential's less what the bare slabs gain in DFT.", "check_against_measurements": {"summary": "The works were compared with published values for 30 pairs. The 6 pairs of solid elements, whose values rest on estimated surface energies, were 0.27 J/m² off (root mean square), but the 24 of a metal on a carbide, nitride or boride, mostly measured as liquid drops and then raised by 28% (the median by which the solid metals' calculated surface energies exceed their liquids' measured surface tensions), were 1.3 J/m² too high on average, and their differences hardly beat predicting none (1.15 against 1.26 J/m²). The work functions of 41 faces, nearly all of elements, were 0.31 eV off, and 0.11 eV too low on average. Works between other compounds, and the distance, are unchecked. About a fifth of the library was added after this comparison: most of its magnets, ordered alloys and semimetals, every crystal of over 24 atoms, and those with Pr, Nd or a noble gas.", "properties": {"work of separation": {"bar": "missed, with an error in a change of 1.18 J/m², against a bar of 0.45 and 1.44 for predicting no change", "least_change_taken_as_resolved": "1.45 J/m²"}, "contact potential": {"bar": "missed, with an error in a change of 0.41 eV, against a bar of 0.30 and 0.82 for predicting no change", "least_change_taken_as_resolved": "0.45 eV"}}}, "warnings": ["r²SCAN often makes a magnetic metal's moments too large, as it may YCo₅'s.", "Nothing tests how far the two crystals would react in time, or whether this interface could be grown. Other faces, endings or oxygen contents can give very different values."], "caution": "Some of these results are doubtful; see the notes after them.", "substrate": {"formula": "Ga", "space_group": "Cmce", "lattice_lengths_A": [4.465, 7.564, 4.483], "face": "(001)", "cells_in_the_ending": 1, "outer_planes_before_relaxing": "Ga, Ga at 0.8 Å, Ga at 2.2 Å, Ga at 3.0 Å", "bare_work_function_eV": 4.21}, "film": {"formula": "YCo5", "space_group": "P6/mmm", "lattice_lengths_A": [4.921, 4.921, 3.888], "face": "(0001)", "cells_in_the_ending": 1, "outer_planes_before_relaxing": "Co₃, YCo₂ at 1.9 Å", "on_the_relaxed_bare_face": "each element's outermost atom lies at a depth of 0.0 Å for Co and 1.8 Å for Y", "note": "The lattice lengths are the unstrained crystal's, and the bare levels the strained film's.", "bare_work_function_eV": 4.28}, "fit": "3 cells of YCo₅(0001) on 4 of Ga(001), with [01-10] along [1-10], in 67.5 Å² and 102 atoms; the film is strained by +4.8% and +2.5% in the plane and −4.0% along its normal", "values": {"work_of_separation_J_per_m2": 3.42, "shortest_distance_across_A": 2.42, "contact_potential_eV": 0.07}, "standard_errors": {}, "definitions": {"work_of_separation_J_per_m2": "The energy to part the interface into two relaxed slabs, with the film still strained.", "shortest_distance_across_A": "The shortest distance between an atom of the substrate and one of the film.", "contact_potential_eV": "The film's work function less the substrate's, on the bare faces that join."}, "search": ["the learned potential PET-MAD, with D3's dispersion, relaxed 32 placings of 2 pairs of endings, and has a work of separation of 3.91 J/m² for this one", "Ga ends, before relaxing and in one cell of its face, in Ga, Ga at 0.8 Å, Ga at 2.2 Å, Ga at 3.0 Å", "YCo₅ ends, before relaxing and in one cell of its face, in Co₃, YCo₂ at 1.9 Å", "the potential has no spin, and was given Ni in place of Co", "in the search, magnetic YCo₅ kept its bulk's structure throughout"], "other_endings": ["in the same DFT with YCo₅ ending in YCo₂, Co₃ at 1.9 Å, which ranks 0.59 J/m² behind: contact potential −0.35 eV and work of separation 2.85 J/m², with a bare work function of 3.86 eV for YCo₅ and Co–Ga nearest across (its joined cell's furthest atom, of Ga, moved 2.27 Å; less sure, for a rearranged joined cell)"], "bonding": "shortest distance across 2.42 Å (Co–Ga, the film's atom first); contacts within 1.17 times their covalent radii and 0.7 Å of both atoms' shortest: Co–Ga 53.3 per nm² at 2.42–2.82 Å, Y–Ga 4.4 per nm² at 2.93–2.94 Å", "magnetism": ["bulk YCo₅ is ferromagnetic, with 0.5 µB on Y (opposed) and 1.7 to 1.8 µB on Co and 7.8 µB for each formula unit, which came lowest from 10 collinear starts in VASP's r²SCAN before it was relaxed, by 117 meV for each magnetic atom; longer and non-collinear orders weren't tried, and the real crystal's may differ", "in our DFT code's spheres, which differ from VASP's, its magnetic atoms nearest the interface have 1.6 to 1.8 µB on Co, against 2.0 µB on Co at the bare face; inside the slab they have 1.9 µB on Co", "with spins started as in the bulk, the joined cell has 73.5 µB, and its parts 75.5"], "moments_of_the_structures_atoms_bohr_magnetons": [0.0, 0.0, 0.0, 0.0, 0.0, -0.0, 0.0, 0.0, -0.01, -0.01, -0.02, -0.02, 0.0, 0.0, 0.0, 0.0, 0.0, 0.0, 0.0, 0.01, 0.0, -0.0, -0.02, -0.02, 0.0, 0.0, 0.0, 0.0, 0.0, 0.0, 0.0, 0.0, -0.0, -0.02, -0.02, -0.01, 0.0, 0.0, 0.0, 0.0, 0.0, 0.0, -0.0, -0.0, -0.01, 0.01, -0.02, -0.02, -0.27, 1.98, 1.98, 1.88, 1.89, 1.88, -0.25, 1.91, 1.9, 1.87, 1.86, 1.88, -0.23, 1.94, 1.96, 1.77, 1.83, 1.76, -0.26, 1.98, 1.98, 1.88, 1.89, 1.88, -0.25, 1.92, 1.91, 1.88, 1.86, 1.87, -0.22, 1.98, 1.96, 1.71, 1.74, 1.67, -0.26, 1.98, 1.98, 1.88, 1.88, 1.88, -0.25, 1.91, 1.91, 1.87, 1.86, 1.87, -0.22, 1.96, 1.98, 1.7, 1.65, 1.77], "structure": {"cell_A": [[8.783, 0.0, 0.0], [-4.244, 7.69, 0.0], [0.0, 0.0, 35.84]], "symbols": "Ga Ga Ga Ga Ga Ga Ga Ga Ga Ga Ga Ga Ga Ga Ga Ga Ga Ga Ga Ga Ga Ga Ga Ga Ga Ga Ga Ga Ga Ga Ga Ga Ga Ga Ga Ga Ga Ga Ga Ga Ga Ga Ga Ga Ga Ga Ga Ga Y Co Co Co Co Co Y Co Co Co Co Co Y Co Co Co Co Co Y Co Co Co Co Co Y Co Co Co Co Co Y Co Co Co Co Co Y Co Co Co Co Co Y Co Co Co Co Co Y Co Co Co Co Co", "substrate_atoms": 48, "positions_from_the_learned_potential_A": [[-0.09, 1.88, 6.92], [2.13, 0.7, 6.9], [-1.15, 3.37, 8.92], [3.27, 0.73, 9.45], [0.12, 2.52, 11.1], [2.15, 1.32, 11.82], [-1.11, 3.25, 13.3], [3.4, 0.63, 14.0], [0.01, 2.27, 15.4], [2.29, 1.64, 16.14], [-0.66, 1.52, 17.71], [2.36, 1.46, 18.62], [-2.21, 5.72, 6.92], [0.01, 4.54, 6.9], [-3.27, 7.21, 8.92], [1.15, 4.57, 9.45], [-2.0, 6.37, 11.1], [0.03, 5.17, 11.82], [-3.23, 7.09, 13.3], [1.27, 4.41, 14.29], [-1.98, 6.53, 15.56], [-1.63, 4.05, 16.21], [-3.44, 6.72, 17.71], [0.88, 4.09, 17.63], [4.3, 1.88, 6.92], [6.52, 0.7, 6.9], [3.24, 3.37, 8.92], [7.66, 0.73, 9.45], [4.51, 2.52, 11.1], [6.54, 1.32, 11.82], [3.29, 3.25, 13.3], [7.65, 0.35, 14.19], [4.64, 2.71, 15.57], [5.31, 1.43, 17.64], [3.71, 4.02, 17.67], [2.45, 6.64, 18.58], [2.18, 5.72, 6.92], [4.4, 4.54, 6.9], [1.12, 7.21, 8.92], [5.54, 4.57, 9.45], [2.39, 6.37, 11.1], [4.42, 5.17, 11.82], [1.16, 7.09, 13.3], [5.66, 4.46, 13.99], [1.71, 6.48, 15.89], [4.13, 5.68, 15.69], [-0.4, 6.63, 17.62], [-2.19, 4.11, 18.65], [2.39, 6.64, 28.94], [0.88, 4.08, 28.94], [-0.54, 6.64, 28.94], [-2.0, 6.64, 27.08], [0.12, 2.8, 27.08], [0.17, 5.36, 27.08], [2.39, 6.64, 25.21], [0.88, 4.08, 25.21], [-0.54, 6.64, 25.21], [-2.0, 6.64, 23.34], [0.12, 2.8, 23.34], [0.17, 5.36, 23.34], [2.39, 6.64, 21.48], [0.88, 4.08, 21.48], [-0.54, 6.64, 21.48], [-2.0, 6.64, 19.61], [0.12, 2.8, 19.61], [0.17, 5.36, 19.61], [2.29, 1.52, 28.94], [-3.46, 6.64, 28.94], [-0.63, 1.52, 28.94], [6.68, 1.52, 27.08], [4.56, 5.36, 27.08], [0.07, 0.23, 27.08], [2.29, 1.52, 25.21], [-3.46, 6.64, 25.21], [-0.63, 1.52, 25.21], [6.68, 1.52, 23.34], [4.56, 5.36, 23.34], [0.07, 0.23, 23.34], [2.29, 1.52, 21.48], [-3.46, 6.64, 21.48], [-0.63, 1.52, 21.48], [6.68, 1.52, 19.61], [4.56, 5.36, 19.61], [0.07, 0.23, 19.61], [-2.05, 4.08, 28.94], [5.22, 1.52, 28.94], [3.81, 4.08, 28.94], [2.34, 4.08, 27.08], [4.46, 0.23, 27.08], [4.51, 2.8, 27.08], [-2.05, 4.08, 25.21], [5.22, 1.52, 25.21], [3.81, 4.08, 25.21], [2.34, 4.08, 23.34], [4.46, 0.23, 23.34], [4.51, 2.8, 23.34], [-2.05, 4.08, 21.48], [5.22, 1.52, 21.48], [3.81, 4.08, 21.48], [2.34, 4.08, 19.61], [4.46, 0.23, 19.61], [4.51, 2.8, 19.61]], "relaxed_positions_A": [[-0.09, 1.88, 6.92], [2.13, 0.7, 6.9], [-1.15, 3.37, 8.92], [3.27, 0.73, 9.45], [0.12, 2.52, 11.1], [2.15, 1.32, 11.82], [-1.11, 3.25, 13.3], [3.41, 0.63, 13.99], [0.12, 2.41, 15.37], [2.28, 1.52, 16.17], [-0.67, 1.46, 17.6], [2.35, 1.45, 18.67], [-2.21, 5.72, 6.92], [0.01, 4.54, 6.9], [-3.27, 7.21, 8.92], [1.15, 4.57, 9.45], [-2.0, 6.37, 11.1], [0.03, 5.17, 11.82], [-3.23, 7.09, 13.3], [1.34, 4.49, 14.28], [-1.94, 6.48, 15.5], [-1.73, 3.98, 16.26], [-3.46, 6.74, 17.63], [0.88, 4.08, 17.55], [4.3, 1.88, 6.92], [6.52, 0.7, 6.9], [3.24, 3.37, 8.92], [7.66, 0.73, 9.45], [4.51, 2.52, 11.1], [6.54, 1.32, 11.82], [3.29, 3.25, 13.3], [7.68, 0.41, 14.22], [4.62, 2.68, 15.52], [5.32, 1.33, 17.54], [3.7, 3.99, 17.61], [2.4, 6.64, 18.65], [2.18, 5.72, 6.92], [4.4, 4.54, 6.9], [1.12, 7.21, 8.92], [5.54, 4.57, 9.45], [2.39, 6.37, 11.1], [4.42, 5.17, 11.82], [1.16, 7.09, 13.3], [5.69, 4.45, 13.94], [1.81, 6.62, 15.84], [4.13, 5.63, 15.64], [-0.38, 6.64, 17.55], [-2.15, 4.08, 18.71], [2.38, 6.63, 29.04], [0.87, 4.07, 29.04], [-0.54, 6.63, 29.04], [-2.01, 6.63, 27.17], [0.11, 2.79, 27.17], [0.16, 5.35, 27.17], [2.38, 6.63, 25.3], [0.87, 4.07, 25.3], [-0.54, 6.63, 25.3], [-2.0, 6.64, 23.37], [0.13, 2.78, 23.39], [0.17, 5.35, 23.41], [2.38, 6.63, 21.59], [0.84, 4.08, 21.51], [-0.52, 6.62, 21.51], [-1.99, 6.61, 19.63], [0.11, 2.79, 19.64], [0.13, 5.32, 19.58], [2.29, 1.5, 29.04], [-3.47, 6.63, 29.04], [-0.64, 1.5, 29.04], [6.68, 1.5, 27.17], [4.56, 5.35, 27.17], [0.07, 0.22, 27.17], [2.29, 1.5, 25.3], [-3.47, 6.63, 25.3], [-0.64, 1.5, 25.3], [6.68, 1.5, 23.41], [4.55, 5.35, 23.41], [0.07, 0.22, 23.41], [2.28, 1.5, 21.6], [-3.48, 6.6, 21.5], [-0.66, 1.53, 21.51], [6.68, 1.55, 19.58], [4.54, 5.35, 19.57], [0.14, 0.27, 19.61], [-2.06, 4.07, 29.04], [5.21, 1.5, 29.04], [3.8, 4.07, 29.04], [2.33, 4.07, 27.17], [4.46, 0.22, 27.17], [4.51, 2.79, 27.17], [-2.06, 4.07, 25.3], [5.21, 1.5, 25.3], [3.8, 4.07, 25.3], [2.34, 4.07, 23.41], [4.46, 0.23, 23.43], [4.5, 2.78, 23.37], [-2.05, 4.06, 21.64], [5.23, 1.48, 21.5], [3.81, 4.09, 21.5], [2.32, 3.99, 19.59], [4.44, 0.23, 19.61], [4.51, 2.77, 19.63]], "largest_force_eV_per_A": 0.069}, "notes_on_the_results": {"warnings": ["The joined cell has rearranged, moving an atom of Ga in Ga by 2.1 Å, and another search could end elsewhere."]}, "run_times": ["structure search with the learned potential PET-MAD and D3 (102 atoms): 206 s on 16 vCPUs (AMD EPYC).", "r²SCAN+rVV10 relaxation of a slab in our DFT code, 6 runs (48 to 102 atoms): 66 to 3,781 s each on 16 vCPUs (Intel Xeon).", "r²SCAN+rVV10 single point of a slab in our DFT code, 2 runs (102 atoms): 1,221 to 1,267 s each on 60 vCPUs (Intel Xeon).", "r²SCAN+rVV10 single point of a slab in our DFT code, 3 runs (48 to 54 atoms): 57 to 256 s each on 16 vCPUs (Intel Xeon)."]}